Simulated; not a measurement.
{"formula": "Cs3LaBi2S6", "space_group": "C2/m", "property": "Bader charges", "method": {"name": "r²SCAN+rVV10, with Bader's analysis of the density", "program": "our DFT code", "known_error": "In our tests on over 100 crystals, our DFT code's and VASP's mean charges of an element differed by 0.01 e in the median, and by about 0.3 e at most, in perchlorates, where our DFT code's match a calculation with all the electrons."}, "notes": ["A Bader charge is not an oxidation state: in a salt it's usually smaller, and in an alloy it also counts how the atoms share the space.", "Our own script averages the atoms' charges, and gives any maximum of the density on a bond between two like atoms of a non-metal or metalloid to those atoms.", "The values leave out spin–orbit coupling.", "The remaining notes are on the crystal's structure and ground state.", "Without spin–orbit coupling, the gap in r²SCAN+rVV10 of a compound of Pb, Bi or Po can be far wider than the real one, as it is in PbTe and Bi₂Te₃.", "With spin–orbit coupling a gap in r²SCAN+rVV10 is usually too narrow, so it needn't be nearer the real one than the gap without."], "structure": {"cell": {"a": 7.289, "b": 12.623, "c": 8.4, "beta": 106.81}, "sites": [["Cs", "2a", 0, 0, 0], ["Cs", "4g", 0, 0.3333, 0], ["La", "2d", 0, 0.5, 0.5], ["Bi", "4h", 0, 0.1666, 0.5], ["S", "4i", 0.2251, 0, 0.6907], ["S", "8j", 0.2329, 0.3308, 0.691]], "relaxed_in": "r²SCAN+rVV10", "starting_structure": "a calculated one from the Alexandria database"}, "values": {"mean_charges_e": {"Cs": 0.79, "La": 1.92, "Bi": 1.38, "S": -1.17}, "mean_basin_volumes_Å3": {"Cs": 36.5, "La": 21.6, "Bi": 22.6, "S": 32.3}}, "ground_state": {"method": "r²SCAN+rVV10", "program": "our DFT code", "energy_above_hull_meV_per_atom": 0, "magnetic_order": "none"}, "run_times": {"this_property": ["Our DFT code, r²SCAN+rVV10 single point with Bader charges (12 atoms, 100 k-points): 21 s on 16 vCPUs (Intel Xeon)."]}}